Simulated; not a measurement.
{"series": "A vacancy on In's site in different crystals, at a charge of −3, as a scatterer of heat", "what_changes": "the host, in order of its own conductivity", "about": "These values are gathered from the members' own records, and the series may have further members that aren't given here. A pair of members is compared in the methods that have both. The methods disagree on it if two put it in opposite orders, each by more than any stated margin, and it's otherwise too close to tell if one is within that margin. Signs are counted likewise. A percentage is null where the mean size is within the margin. Agreement between methods doesn't show that they're right.", "quantities": [{"quantity": "the thermal resistivity that 1e20 defects per cm³ add at 300 K, in m K/kW", "methods_and_checks": ["Each value is from VASP's force constants in that method, our T-matrix for one defect, and phono3py's Boltzmann equation, with our own sum over the three lowest branches. HSE06 and PBEsol take part of their force constants from r²SCAN, so the three aren't independent. Scattering by free carriers is left out, and for dopants that give them the measured added resistivity is typically four times r²SCAN's. For other impurities r²SCAN's is typically off by a factor of 1.6, either way. Both missed our pass mark of 1.5. Defects nearly always lower the conductivity, so the tally of signs says little here."], "members": [{"member": "In2O3, at 24d (0.2838, 0, 0.25)", "r²SCAN": 25.8, "HSE06": 24.0, "PBEsol": 27.9}, {"member": "In2O3, at 8a (0, 0, 0)", "r²SCAN": 36.1, "HSE06": 33.0, "PBEsol": 38.4}, {"member": "ordered InGaZnO4", "r²SCAN": 19.2, "HSE06": 17.8, "PBEsol": 20.6}, {"member": "InAs", "r²SCAN": 61.2, "HSE06": 60.2, "PBEsol": 78.5}, {"member": "InP", "r²SCAN": 47.1, "HSE06": 46.0, "PBEsol": 57.2}, {"member": "InN", "r²SCAN": 24.7, "HSE06": 21.9, "PBEsol": 25.1}], "agreement": {"all methods": {"on_each_member's_sign": {"agree": 6, "disagree": 0}, "on_each_pair's_order": {"agree": 15, "disagree": 0}}, "HSE06 against r²SCAN": {"on_each_member's_sign": {"agree": 6, "disagree": 0}, "on_each_pair's_order": {"agree": 15, "disagree": 0}, "mean_difference": -1.87, "mean_absolute_difference_as_percent_of_the_mean_size": 5.2, "mean_absolute_difference_in_changes_between_members_as_percent_of_their_mean_size": 5.6}, "PBEsol against r²SCAN": {"on_each_member's_sign": {"agree": 6, "disagree": 0}, "on_each_pair's_order": {"agree": 15, "disagree": 0}, "mean_difference": 5.6, "mean_absolute_difference_as_percent_of_the_mean_size": 15.7, "mean_absolute_difference_in_changes_between_members_as_percent_of_their_mean_size": 38.5}}}, {"quantity": "the fall in the conductivity, as a mean over directions, at 300 K with 1e20 defects per cm³, in per cent", "methods_and_checks": ["Each value is from VASP's force constants in that method, our T-matrix for one defect, and phono3py's Boltzmann equation, with our own sum over the three lowest branches. HSE06 and PBEsol take part of their force constants from r²SCAN, so the three aren't independent. Scattering by free carriers is left out, and for dopants that give them the measured added resistivity is typically four times r²SCAN's. For other impurities r²SCAN's is typically off by a factor of 1.6, either way. Both missed our pass mark of 1.5. Defects nearly always lower the conductivity, so the tally of signs says little here."], "members": [{"member": "In2O3, at 24d (0.2838, 0, 0.25)", "r²SCAN": 25.0, "HSE06": 22.8, "PBEsol": 25.4}, {"member": "In2O3, at 8a (0, 0, 0)", "r²SCAN": 31.8, "HSE06": 28.8, "PBEsol": 31.9}, {"member": "ordered InGaZnO4", "r²SCAN": 32.2, "HSE06": 31.2, "PBEsol": 32.4}, {"member": "InAs", "r²SCAN": 60.8, "HSE06": 63.1, "PBEsol": 62.9}, {"member": "InP", "r²SCAN": 74.9, "HSE06": 76.4, "PBEsol": 75.0}, {"member": "InN", "r²SCAN": 73.7, "HSE06": 73.6, "PBEsol": 73.2}], "agreement": {"margin": 1.0, "all methods": {"on_each_member's_sign": {"agree": 6, "disagree": 0}, "on_each_pair's_order": {"agree": 14, "disagree": 0, "too_close_to_tell": 1}}, "HSE06 against r²SCAN": {"on_each_member's_sign": {"agree": 6, "disagree": 0}, "on_each_pair's_order": {"agree": 14, "disagree": 0, "too_close_to_tell": 1}, "mean_difference": -0.417, "mean_absolute_difference_as_percent_of_the_mean_size": 3.4, "mean_absolute_difference_in_changes_between_members_as_percent_of_their_mean_size": 9.5}, "PBEsol against r²SCAN": {"on_each_member's_sign": {"agree": 6, "disagree": 0}, "on_each_pair's_order": {"agree": 14, "disagree": 0, "too_close_to_tell": 1}, "mean_difference": 0.4, "mean_absolute_difference_as_percent_of_the_mean_size": 1.1, "mean_absolute_difference_in_changes_between_members_as_percent_of_their_mean_size": 3.5}}}]}